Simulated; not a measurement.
{"formula": "InAsO4", "space_group": "I4_1/amd", "property": "band gap", "method": {"name": "HSE06, without phonons or spin–orbit coupling, but for the values that name the coupling", "program": "dft", "known_error": "In our tests on 31 oxides and halides of Zn, Cd, Ga, In, Ge, Sn or Sb, HSE06's gap was nearly always narrower than the measured one, by 0.55 eV on average."}, "notes": ["Coordinates of k are in the reciprocal axes of the conventional cell."], "structure": {"origin_choice": 2, "cell": {"a": 6.836, "c": 6.202}, "sites": [["In", "4a", 0, 0.75, 0.125], ["As", "4b", 0, 0.25, 0.375], ["O", "16h", 0, 0.0659, 0.1934]], "relaxed_in": "r²SCAN", "starting_structure": "a calculated one from the Alexandria database"}, "values": {"band_gap_eV": 3.86, "gap_type": "direct", "valence_top_at": "Γ", "conduction_bottom_at": "Γ", "least_direct_gap_eV": 3.86, "band_gap_with_spin_orbit_eV": 3.86}, "ground_state": {"method": "r²SCAN", "program": "dft", "energy_above_hull_meV_per_atom": 36, "band_gap_eV": 2.69, "magnetic_order": "none"}, "notes_on_the_results": {"notes": ["The valence bands are as high at a point near k = (0, 0, 0.19), to within 0.01 eV.", "Spin–orbit coupling doesn't change the gap in r²SCAN on this structure, and so is taken not to change HSE06's.", "The remaining notes are on the crystal's structure and ground state.", "The crystal lies 36 meV per atom above another structure of this formula, one from our own calculations in space group Pbcn."]}, "run_times": {"this_property": ["HSE06 single point with band energies (12 atoms, 4×4×4 k-mesh, bands at 1 k-point): 14 s on 16 vCPUs (Intel Xeon).", "r²SCAN+SOC single point with band energies (12 atoms, 4×4×4 k-mesh, with a search for the band edges over many further k-points): 9 s on 16 vCPUs (Intel Xeon).", "Together these used 6.1 vCPU-minutes.", "Of these, the runs added for a study of the band edges with spin–orbit coupling (methods run: r²SCAN+SOC) used 2.4 vCPU-minutes.", "A calculation may also rest on runs that weren't added for it."]}}